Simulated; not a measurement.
{"formula": "GdNHBr", "space_group": "P6_3mc", "property": "Mössbauer parameters", "of": {"nucleus": "155Gd"}, "method": {"name": "r²SCAN+rVV10", "program": "dft", "known_error": "In our tests its isomer shifts missed 17 measured ones by 0.02 mm/s on average, of a range of 0.7."}, "notes": ["The parameters are for atoms at rest. Velocities are for the γ ray of 86.5 keV. The coupling is eQVzz, for the ground level's tabulated quadrupole moment Q of +1270 mb (Stone, IAEA, INDC(NDS)-0833, 2021).", "The isomer shift is against a source in SmPd₃, from the density at the nucleus by a straight line that is fitted to the measured shifts of 17 sites. Thirteen of those sites are in closely related silicides, and none is in an oxide. In our tests on three metals, Vzz was 0.4 to 1.6 times the measured one.", "Spin–orbit coupling is left out, which can move the gradients at and beside Gd. In our tests it moved some heavy elements' by next to nothing, and Bi's in Bi₂Se₃ by over half.", "The gradients are those of the magnetic state, whose order, uneven filling of the orbitals or slight distortion can give a site a gradient or an asymmetry that the structure's symmetry forbids.", "The remaining notes are on the crystal's structure and ground state.", "The gap in r²SCAN+rVV10 is typically 20 to 30% too narrow, by our tests.", "r²SCAN+rVV10 can choose the wrong magnetic order, or give one to a crystal that really has none."], "caution": "The crystal's structure or ground state is in some doubt; see the notes after the results.", "structure": {"cell": {"a": 3.877, "c": 10.739}, "sites": [["Gd", "2b", "1/3", "2/3", 0], ["N", "2a", 0, 0, 0.0547], ["H", "2a", 0, 0, 0.1503], ["Br", "2b", "1/3", "2/3", 0.3064]], "relaxed_in": "r²SCAN+rVV10", "starting_structure": "a calculated one, made by putting other elements into a structure from the Materials Project or the Crystallography Open Database and relaxing it with the learned potential PET-OMat"}, "values": {"sites": {"Gd": {"isomer_shift_mm_per_s": 0.47, "quadrupole_coupling_mm_per_s": 14.64, "Vzz_1e21_V_per_m2": 33.3, "asymmetry": 0.0, "Vzz_axis": "along c"}}}, "ground_state": {"method": "r²SCAN+rVV10", "program": "dft", "energy_above_hull_meV_per_atom": 0, "magnetic_order": "antiferromagnetic"}, "notes_on_the_results": {"notes": ["No hyperfine field is given, since in our tests at Eu and Gd its contact part was 3 to 8 times the whole measured field.", "The remaining notes are on the crystal's structure and ground state.", "The crystal's strongest bonds, judged by their lengths, formed layers before its relaxation, and now form a three-dimensional network."]}, "run_times": {"this_property": ["r²SCAN+rVV10 single point with electric field gradients (32 atoms, 144 k-points, spin-polarised): 80 s on 16 vCPUs (Intel Xeon)."]}}